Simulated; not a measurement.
{"formula": "InBr2Cl", "space_group": "Cm", "property": "refractive index and optical absorption", "method": {"name": "r²SCAN+rVV10 by independent particles, moved to HSE06's gap, without excitons, local fields, phonons or spin–orbit coupling", "program": "dft", "known_error": "In our tests on 54 crystals with direct gaps over 1.2 eV, it missed the refractive index measured below the gap by 3% on average, while Abbe numbers were about a quarter too high, and absorption near the edge was often only half the measured."}, "notes": ["Local fields would lower the index and the absorption most for light polarised perpendicular to its layers. In our tests on four layered semiconductors, that index less the one within the layers was 0.2 to 0.6 too high, so a large birefringence may be half the real one, and a small one many times too small or of the wrong sign.", "The onsets share the error of HSE06's gap. In our tests on 31 oxides and halides of Zn, Cd, Ga, In, Ge, Sn or Sb, HSE06's gap was nearly always narrower than the measured one, by 0.55 eV on average.", "The remaining notes are on the crystal's structure and ground state.", "The gap of a halide in r²SCAN+rVV10 is typically 25 to 35% too narrow, by our tests."], "caution": "Some of these results are doubtful; see the notes after them.", "structure": {"cell": {"a": 6.583, "b": 11.584, "c": 6.551, "beta": 109.05}, "sites": [["In", "4b", 0, 0.1668, 0], ["Br", "2a", 0.23, 0, 0.255], ["Br", "2a", 0.7609, 0, 0.7503], ["Br", "4b", 0.2525, 0.1705, 0.7513], ["Cl", "4b", 0.2577, 0.3175, 0.2326]], "relaxed_in": "r²SCAN+rVV10", "starting_structure": "a calculated one from the Alexandria database"}, "values": {"refractive_index_at_long_wavelengths": 1.95, "electronic_permittivity": 3.78, "refractive_index_at_589_nm": 2.0, "refractive_index_at_589_nm_by_polarisation": {"at 3° from c": 1.98, "nearly perpendicular to the bc plane": 2.0, "along b": 2.02}, "birefringence_at_long_wavelengths": 0.037, "birefringence_at_589_nm": 0.042, "abbe_number": 23, "onset_of_direct_absorption_at_1_per_μm_eV": 3.99, "onset_above_band_gap_eV": 0.09, "onset_of_direct_absorption_at_10_per_μm_eV": 4.48, "direct_absorption_at_589_nm_per_μm": 0, "efficiency_of_an_ideal_solar_cell_0.5_μm_thick_by_direct_absorption_percent": 0.0}, "ground_state": {"method": "r²SCAN+rVV10", "program": "dft", "energy_above_hull_meV_per_atom": 3, "magnetic_order": "none"}, "notes_on_the_results": {"notes": ["Every transition is moved up by 0.65 eV, which makes the least direct gap 3.91 eV, as in HSE06. That is also its band gap, to within 0.02 eV.", "The transition across r²SCAN+rVV10's least direct gap, at Γ, is allowed: its Kane energy 2|p|²/m is 1.08 eV, as a mean over polarisations. Another strong transition lies only 0.07 eV higher, and isn't counted.", "Some polarisation reaches 1 per μm at 3.93 eV, and at 4.10 eV all of them do, a spread of 0.17 eV. The first polarisation lies at 8° from a and the last perpendicular to the ab plane, 85° apart.", "Up to 11 eV, the mean ε₂, smoothed by 0.1 eV, has peaks of 2.3 at 4.8 eV, 3.2 at 6.4 eV, 6.6 at 7.6 eV and 5.5 at 8.5 eV.", "Spin–orbit coupling, which is left out, narrows the least direct gap by 0.15 eV, and may move the onsets by as much."]}, "run_times": {"this_property": ["HSE06 single point with band energies (8 atoms, 3×3×3 k-mesh, bands at 8 k-points): 16 s on 16 vCPUs (Intel Xeon).", "r²SCAN+rVV10 single point with independent-particle optics (8 atoms, 80 k-points, 76 bands, k·p interpolation between the k-points): 77 s on 4 vCPUs (Intel Xeon).", "r²SCAN+rVV10 single point with independent-particle optics (8 atoms, 80 k-points, 1 k-point for the optics, 18 empty bands): 43 s on 4 vCPUs (Intel Xeon).", "Together these used 12 vCPU-minutes."]}}